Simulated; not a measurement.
{"material": "amorphous Ga₂₃Ge₁₀Se₅₄S₁₃", "family": "infrared chalcogenide glasses", "design": {"base": "Se", "second": "Ga", "second_percent": 23, "third": "S", "third_percent": 13, "fourth": "Ge", "fourth_percent": 10}, "nominal_atomic_percent": {"Ga": 23.0, "Ge": 10.0, "S": 13.0, "Se": 54.0}, "method": "One cell of this glass, which learned potentials quenched from the melt and DFT then relaxed. One cell's values scatter about the glass's. The melts were cooled under a load, which was chosen to bring six trial glasses near their measured densities. So fast a quench leaves more disorder than a real glass has, and the composition may really crystallise or unmix. VASP then calculated the cells in r²SCAN+rVV10 at one k-point, without spin. A cell counts as relaxed if no force is over 0.15 eV/Å. A learned potential proposes how the ions follow a strain or a field, and directions in which it slides are pinned. That can leave one cell's modulus a fifth too high. The moduli are Voigt's averages, an upper bound. Neighbours are counted within 0.4 Å of the sum of their covalent radii but not across four-membered rings, and their means are over the atoms. The mean bond length averages each kind of bond's median. The formation energy is from the elements' crystals and molecules, whose runs had their own cutoff and k-meshes, with no correction. The electrons' responses are plain r²SCAN's. The spectrum is of independent electrons on a finer mesh, with the empty bands raised by HSE06's shift. Tauc's line is fitted where α is 100,000 to 400,000 per cm. The index is at 1550 nm, from that spectrum alone. The index leaves out the defects' absorption, below the Tauc gap or under 0.25 eV in r²SCAN. A nearly gapless cell's index can be a fifth from the others'.", "check_against_measurements": {"summary": "Against measurements on chalcogenide films and glasses, this method's mean error, and its root-mean-square error in a change, were: density 3% low and 4% (32 cases, and 1 with no value); Young's modulus 14% low and 20% (32 cases); index 7% high and 11% (18 cases); dielectric constant κ 4% high and 24% (8 cases, and 2 with no value); Tauc gap 22% low and 29% (27 cases). Over amorphous materials of all sorts, they were 1% high and 2% for 50 bond lengths, and 1% high and 13% for 53 coordination numbers. Between like materials the Tauc gap did no better than predicting no change. There were too few cases to judge dielectric constant κ. No formation energy or thermal conductivity was compared.", "properties": {"density": {"bar": "met", "least_change_taken_as_resolved": "10%"}, "Young's modulus": {"bar": "missed, with an error in a change of 20%, against a bar of 13% and 44% for predicting no change", "least_change_taken_as_resolved": "22%"}, "refractive index": {"bar": "missed, with an error in a change of 11%, against a bar of 3.5% and 22% for predicting no change", "least_change_taken_as_resolved": "13%"}, "mean bond length": {"bar": "missed, with an error in a change of 2.7% among films, against a bar of 2% and 22% for predicting no change", "least_change_taken_as_resolved": "4%"}, "mean coordination number": {"bar": "missed, with an error in a change of 13% (15% among films), against a bar of 10% and 69% for predicting no change", "least_change_taken_as_resolved": "17%"}}, "failed": {"Tauc gap, between like materials": "an error in a change of 29%, against a bar of 9% and 24% for predicting no change"}}, "atoms_in_the_cell": {"Ga": 24, "Ge": 10, "S": 13, "Se": 55}, "density_g_per_cm3": 4.275, "youngs_modulus_gpa": 26.221, "mean_coordination": 2.922, "mean_bond_length_angstrom": 2.388, "formation_energy_ev_per_atom": -0.403, "bulk_modulus_gpa": 20.505, "shear_modulus_gpa": 10.188, "failures": [], "structure_from_the_learned_potential": {"cubic_cell_side_angstrom": 14.013, "positions_angstrom": {"Ga": [[8.695, 9.018, 0.863], [10.716, 10.496, 3.333], [0.607, 7.168, 12.203], [7.125, 13.702, 4.615], [12.617, 5.045, 6.789], [4.098, 6.937, 13.056], [9.042, 5.292, 0.218], [2.244, 7.107, 7.097], [12.324, 7.685, 0.997], [6.136, 12.306, 1.454], [13.045, 12.451, 6.34], [5.323, 9.905, 12.817], [12.72, 6.553, 9.426], [12.76, 0.001, 12.141], [9.984, 2.466, 11.357], [11.757, 4.642, 3.428], [4.501, 9.163, 9.822], [13.679, 1.675, 4.895], [4.547, 0.411, 7.586], [8.01, 4.598, 10.398], [1.708, 1.361, 11.535], [13.143, 1.477, 8.599], [1.537, 3.507, 3.396], [1.414, 9.297, 13.983]], "Ge": [[4.24, 5.431, 4.319], [10.341, 9.06, 8.838], [9.452, 11.984, 6.735], [7.769, 7.677, 8.707], [4.145, 11.764, 4.513], [3.03, 4.114, 12.802], [6.919, 4.667, 3.028], [1.883, 10.328, 5.77], [11.632, 11.194, 0.048], [6.66, 1.994, 9.884]], "S": [[2.572, 5.991, 11.555], [10.529, 12.099, 1.728], [0.529, 7.221, 0.586], [0.861, 9.368, 11.858], [6.549, 3.371, 11.615], [6.881, 5.677, 8.837], [8.849, 2.565, 9.337], [2.458, 0.008, 8.502], [4.042, 10.534, 6.333], [13.336, 2.991, 2.954], [4.409, 5.03, 0.217], [9.114, 8.116, 10.459], [5.785, 6.599, 3.149]], "Se": [[9.927, 0.314, 6.96], [7.732, 3.53, 1.121], [0.967, 13.218, 11.893], [13.881, 10.927, 1.232], [3.747, 8.872, 0.549], [4.225, 5.847, 6.612], [11.394, 12.039, 11.924], [7.358, 10.883, 13.816], [4.343, 1.289, 1.294], [8.061, 1.396, 5.986], [4.212, 11.165, 11.201], [8.646, 5.096, 4.592], [9.173, 8.762, 3.149], [12.882, 5.79, 11.668], [9.851, 4.869, 11.914], [0.96, 3.04, 13.517], [12.643, 8.928, 9.081], [9.236, 0.986, 13.072], [12.745, 0.668, 0.422], [4.709, 0.029, 5.055], [9.51, 11.299, 8.989], [10.692, 1.838, 0.673], [10.965, 5.26, 8.498], [6.138, 12.829, 8.421], [5.583, 10.638, 3.062], [5.337, 2.626, 8.032], [11.378, 5.489, 1.133], [12.263, 2.619, 6.634], [5.204, 3.264, 3.912], [2.365, 8.523, 9.006], [10.897, 8.96, 13.513], [3.881, 2.213, 11.721], [12.876, 13.58, 4.293], [9.343, 8.03, 6.95], [12.279, 13.312, 8.474], [7.333, 0.156, 2.28], [7.566, 7.102, 0.143], [2.063, 1.762, 1.421], [0.688, 11.253, 7.513], [9.948, 3.235, 4.082], [7.676, 11.477, 5.315], [12.378, 2.103, 10.898], [1.974, 2.147, 5.239], [1.891, 11.788, 3.853], [11.291, 10.72, 5.716], [12.398, 6.376, 4.832], [6.228, 13.769, 10.564], [4.291, 13.216, 0.149], [0.578, 5.522, 8.106], [2.209, 5.7, 3.127], [12.977, 9.357, 2.776], [6.201, 9.287, 8.152], [1.525, 1.962, 9.036], [1.317, 8.161, 5.146], [5.74, 7.844, 11.572]]}}, "structure_relaxed_by_dft": {"cubic_cell_side_angstrom": 14.063, "positions_angstrom": {"Ga": [[8.679, 9.075, 0.884], [10.711, 10.547, 3.3], [0.522, 7.264, 12.208], [6.98, 13.818, 4.681], [12.779, 5.116, 6.664], [4.052, 6.997, 13.101], [9.056, 5.342, 0.366], [2.33, 7.215, 7.104], [12.295, 7.786, 1.035], [6.202, 12.481, 1.455], [12.99, 12.518, 6.285], [5.331, 9.97, 12.877], [12.877, 6.815, 9.359], [12.923, 13.991, 12.23], [10.171, 2.395, 11.605], [11.726, 4.644, 3.407], [4.611, 9.157, 9.835], [13.617, 1.768, 4.965], [4.601, 0.184, 7.489], [8.119, 4.411, 10.619], [1.671, 1.468, 11.553], [13.121, 1.467, 8.642], [1.514, 3.477, 3.367], [1.348, 9.357, 14.014]], "Ge": [[4.173, 5.425, 4.329], [10.404, 9.145, 9.05], [9.398, 12.016, 6.723], [7.79, 7.548, 8.995], [4.119, 11.749, 4.485], [3.012, 4.165, 12.778], [6.887, 4.688, 3.082], [1.838, 10.436, 5.853], [11.654, 11.3, 0.052], [7.128, 1.672, 9.854]], "S": [[2.507, 6.085, 11.598], [10.478, 12.169, 1.722], [0.435, 7.277, 0.527], [0.846, 9.459, 11.868], [6.704, 2.952, 11.599], [6.948, 5.544, 9.105], [9.207, 2.572, 9.441], [2.758, 0.104, 8.828], [4.035, 10.57, 6.357], [13.324, 3.001, 2.975], [4.468, 5.04, 0.106], [9.214, 8.099, 10.656], [5.744, 6.62, 3.219]], "Se": [[9.863, 0.238, 7.291], [7.745, 3.559, 1.192], [1.08, 13.297, 11.809], [13.877, 11.004, 1.233], [3.704, 8.941, 0.52], [4.129, 5.722, 6.654], [11.493, 12.081, 11.933], [7.372, 10.947, 13.879], [4.404, 1.415, 1.266], [7.86, 1.583, 6.134], [4.338, 11.197, 11.145], [8.599, 5.099, 4.673], [9.202, 8.777, 3.165], [12.793, 5.977, 11.544], [9.903, 4.797, 12.123], [0.985, 3.053, 13.576], [12.709, 9.167, 9.015], [9.363, 0.922, 13.266], [12.92, 0.497, 0.476], [4.561, 0.019, 5.013], [9.261, 11.18, 8.957], [10.908, 1.761, 0.741], [10.821, 5.741, 8.244], [6.123, 12.616, 8.341], [5.579, 10.746, 2.987], [6.036, 2.256, 7.626], [11.413, 5.546, 1.14], [12.174, 2.742, 6.77], [5.166, 3.274, 3.968], [2.448, 8.663, 8.972], [10.876, 9.061, 13.593], [3.815, 2.399, 11.468], [12.719, 13.761, 4.334], [9.664, 7.554, 7.235], [12.026, 13.394, 8.4], [7.405, 0.251, 2.405], [7.576, 7.133, 0.182], [2.103, 1.728, 1.405], [0.705, 11.608, 7.512], [9.949, 3.257, 4.143], [7.664, 11.575, 5.231], [12.528, 2.072, 10.999], [1.85, 2.254, 5.345], [1.864, 11.769, 3.839], [11.243, 10.757, 5.739], [12.455, 6.416, 4.751], [6.413, 13.575, 10.46], [4.54, 13.462, 14.047], [0.546, 5.594, 8.131], [2.168, 5.691, 3.107], [12.985, 9.44, 2.799], [6.288, 8.996, 8.03], [1.471, 1.93, 8.936], [1.234, 8.27, 5.257], [5.764, 7.884, 11.647]]}}, "run_times": ["melt and quench on a learned NEP in LAMMPS, and an anneal on PET-MAD-S 1.6, 6 runs (98 to 102 atoms): 804 to 1,118 s each on 4 vCPUs (Intel Xeon).", "r²SCAN+rVV10 relaxation in VASP, 6 runs (98 to 102 atoms): 462 to 1,219 s each on 16 vCPUs (AMD EPYC).", "r²SCAN response to a field in VASP, 2 runs (98 atoms): 1,661 to 1,800 s each on 16 vCPUs (AMD EPYC, Intel Xeon).", "r²SCAN+rVV10 force constants in VASP, with no result: 346 s on 16 vCPUs (AMD EPYC).", "r²SCAN+rVV10 elastic constants in VASP, 6 runs (98 to 102 atoms): 868 to 1,410 s each on 16 vCPUs (AMD EPYC).", "HSE06 levels in VASP, 4 runs (98 to 102 atoms): 144 to 989 s each on 16 vCPUs (AMD EPYC, Intel Xeon).", "r²SCAN optical spectrum in VASP, 4 runs (98 to 102 atoms): 728 to 982 s each on 16 vCPUs (AMD EPYC).", "r²SCAN response to a field in VASP, with no result, 2 runs: 116 to 136 s each on 16 vCPUs (AMD EPYC).", "r²SCAN+rVV10 force constants in VASP (98 atoms): 680 s on 16 vCPUs (AMD EPYC)."]}